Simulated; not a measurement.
{"formula": "Hf5N4", "space_group": "R-3m", "property": "core-level shift in X-ray photoemission", "of": {"line": "N 1s", "reference": "TiN, in space group 225"}, "method": {"name": "r²SCAN without spin–orbit coupling, with a core electron lifted to the Fermi level on one atom in a supercell of 144 atoms, and the valence electrons relaxed (ΔSCF). Our own script subtracts the reference crystal's result", "program": "VASP 6.6.1", "known_error": "In our tests on 43 lines of metals it missed the measured shifts by 0.3 eV on average, and Pd's and Pt's in intermetallics were about 0.6 too high."}, "notes": ["The sites of N are numbered as the structure lists them, and a value without a site is the mean over its atoms.", "A positive shift is a higher binding energy than the reference's. The initial-state part is from the level's depth in the ground state, and the screening part is positive where the hole is screened less well than in the reference. Satellites, vibrations and surfaces are left out.", "The level's depth is from the crystal's own cell, and the screening part from two runs of the supercell with the same settings, with the hole and without. There the hole's atom is a species of its own, and the others may have softer PAW files.", "The reference was calculated at its measured structure.", "The remaining notes are on the crystal's structure and ground state.", "Another structure of this formula, one from Alexandria in space group I4/m, lies 21 meV per atom below the crystal."], "structure": {"cell": {"a": 3.191, "c": 39.375}, "sites": [["Hf", "3a", 0, 0, 0], ["Hf", "6c", 0, 0, 0.1997], ["Hf", "6c", 0, 0, 0.401], ["N", "6c", 0, 0, 0.0986], ["N", "6c", 0, 0, 0.3001]], "relaxed_in": "r²SCAN", "starting_structure": "a calculated one, made by putting other elements into a structure from the Materials Project or the Crystallography Open Database and relaxing it with the learned potential PET-OMat"}, "values": {"binding_energy_from_the_fermi_level_eV": 397.71, "binding_energy_shift_eV": 0.54, "initial_state_part_eV": 0.43, "screening_part_eV": 0.11, "binding_energy_from_the_fermi_level_by_site_eV": {"N1": 397.61, "N2": 397.8}, "binding_energy_shift_by_site_eV": {"N1": 0.44, "N2": 0.63}, "initial_state_part_by_site_eV": {"N1": 0.34, "N2": 0.52}, "screening_part_by_site_eV": {"N1": 0.1, "N2": 0.12}, "counted_from": "the Fermi level", "reference_counted_from": "the Fermi level"}, "ground_state": {"method": "r²SCAN", "program": "our DFT code", "energy_above_hull_meV_per_atom": 65, "magnetic_order": "none"}, "run_times": {"this_property": ["VASP, r²SCAN ground state with its core levels, 2 runs: 46 s (2 atoms, 22×22×22 k-mesh) and 1.7 min (9 atoms, 1,024 k-points) on 16 vCPUs (AMD EPYC).", "VASP, r²SCAN ΔSCF core-level binding energy from a ground state and a core-hole run, 3 runs: from 6.1 min (54 atoms, 4×4×4 k-mesh) to 45 min (144 atoms, 16 k-points) on 16 vCPUs, summing to 94 min.", "Together these used 26 vCPU-hours.", "Its runs, timed or not, include those on its reference."]}}